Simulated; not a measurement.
{"formula": "CaMnGe3", "space_group": "P6_3/mmc", "property": "orbital make-up of the electronic states", "method": {"name": "r²SCAN, with Löwdin's projections of the states", "program": "our DFT code", "known_error": "In our tests on 61 crystals, our DFT code and VASP agreed within 0.05 eV on a centre and 1 point on a share nine times in ten, but another choice of orbitals often changes a share by 10 to 60% of itself, and typically moves a centre by 0.1 eV, or by 0.3 for an early metal's d and 0.7 for a metal's p."}, "notes": ["Our DFT code projects the states on free atoms' orbitals, made orthogonal by Löwdin's method, and our own script averages over energy, so counts and shares are approximate.", "A shell's centre is the mean energy of the middle 80% of its filled states, over all its element's atoms, and its marks are the means around their 10% and 90% points. Its count includes its share of the bonds, so a formally empty shell has one too.", "Energies are from the Fermi level, and states are counted down to −12 eV, or −17 for Ge 4s and Ge 4p. A shell may have gaps between its marks, so its centre is a mean and needn't be a level. Weight in a distant band can pull a mark far out, and the centre too.", "Densities of states are of both spins, and are converged to about 5%, except beside narrow peaks and in dips. Those at the Fermi level are averaged over about 0.1 eV, so beside a steep edge they take in its tail.", "The rest of the states lies in shells that aren't named, such as most elements' outer s, or in no orbital, as between the atoms. Most metals' empty p shells aren't projected on, so their neighbours' counts and shares take in part of that weight.", "The empty d shell of Ca is projected on for the shares, and not for the counts.", "The d shell of Ca is wide enough to take in part of the neighbours' states, so its weight at the Fermi level can be too high.", "The remaining notes are on the crystal's structure and ground state.", "r²SCAN can give a metal moments that are too large, or that the real one lacks, and can choose the wrong order."], "structure": {"cell": {"a": 6.088, "c": 5.796}, "sites": [["Ca", "2c", "1/3", "2/3", 0.25], ["Mn", "2a", 0, 0, 0], ["Ge", "6h", 0.8055, 0.611, 0.25]], "relaxed_in": "r²SCAN", "starting_structure": "a calculated one from the Alexandria database"}, "values": {"filled_shells": {"Mn 3d": {"electrons_per_atom": 5.8, "centre_eV": -2.59, "lower_mark_eV": -4.4, "upper_mark_eV": -0.8}, "Ge 4s": {"electrons_per_atom": 1.5, "centre_eV": -8.79, "lower_mark_eV": -11.6, "upper_mark_eV": -4.5}, "Ge 4p": {"electrons_per_atom": 3.1, "centre_eV": -3.23, "lower_mark_eV": -7.8, "upper_mark_eV": -1.0}}, "states_at_the_fermi_level_per_eV_per_atom": 0.23, "mean_states_per_eV_per_atom_in_ranges_from_the_fermi_level": {"−1.5 to 0 eV": 0.47, "−0.3 to 0 eV": 0.28, "0 to 0.3 eV": 0.21, "0 to 1.5 eV": 0.38}, "shares_at_the_fermi_level_percent": {"Ge 4p": 43, "Mn 3d": 32, "Ge 4s": 10, "Ca 3d": 8, "the rest": 6}, "states_at_the_fermi_level_per_eV_per_atom_of_its_element": {"Ca 3d": 0.098, "Mn 3d": 0.38, "Ge 4s": 0.039, "Ge 4p": 0.17}}, "ground_state": {"method": "r²SCAN", "program": "our DFT code", "energy_above_hull_meV_per_atom": 85, "magnetic_order": "ferromagnetic"}, "notes_on_the_results": {"notes": ["Within 1.5 eV of the Fermi level the density of states, per eV and atom and averaged over about 0.1 eV, is highest (0.71) at −0.80 eV. Within 1.5 eV of the Fermi level it is lowest (0.20) at +0.25 eV."]}, "run_times": {"this_property": ["Our DFT code, r²SCAN single point with density of states, 2 runs (10 atoms, 294 k-points, 2,028-point k-mesh for the density of states, spin-polarised): 36 s each on 16 vCPUs (AMD EPYC).", "Of these, the runs added for the analysis of the shells (methods run: r²SCAN) used 9.6 vCPU-minutes.", "Of these, the runs added for the analysis of the Fermi level (methods run: r²SCAN) used 9.6 vCPU-minutes.", "A calculation may also rest on runs that weren't added for it."]}}